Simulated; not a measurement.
{"property": "adsorption energy beyond DFT", "adsorbate": "aniline", "adsorbate_name": "aniline", "adsorbate_formula": "C6H7N", "surface": "bare monoclinic HfO₂(001)", "series": ["Adsorption of aniline on bare HfO₂, changing its form and face", "Adsorption of aniline on monoclinic HfO₂(001), changing how the surface is ended"], "definition": "The energy of the slab with one adsorbate, less those of the relaxed clean slab and the free adsorbate, so that a negative one means binding. It has no zero-point, thermal or spin–orbit term.", "slab": "The slab was cut from the bulk crystal, with 4 trilayers, of which the lowest is held. Its back is bare and relaxed. Its cell has 64 O and 32 Hf, and one adsorbate on one side, which is 0.95 per nm².", "structures": "A value beyond DFT is from single points on r²SCAN+rVV10's lattice and structures, and not at its own minimum. The structure with the adsorbate is the lowest found in which it stays whole, from poses that learned potentials proposed. Its N is bonded to 1 Hf of the surface. It donates 1 hydrogen bond.", "methods": {"RPA": "Exact exchange and the RPA's correlation on PBEsol's orbitals, with PAW, cutoffs of 570 eV for the orbitals and 200 eV for the response, and the DFT code's own corrections for that cutoff and for the mesh. It takes the whole slab, without spin, in a cell 26 Å high, with the Γ point, and the free adsorbate in a box. rSE adds renormalised single excitations.", "the functionals": "Plane-wave PAW DFT, with a dipole correction and Gaussian smearing of 0.01 eV, extrapolated to none. r²SCAN+rVV10 relaxed the slabs at a cutoff of 570 eV with the Γ point. rev-vdW-DF2, RPBE-D3, HSE06-D3 and ωB97M-V are self-consistent single points on those structures, at 510 eV (570 for ωB97M-V). D3 is the dftd3 library's, with zero damping for RPBE and Becke–Johnson damping for HSE06. The free adsorbate is in a box, at Γ, relaxed from a conformer that the learned potential OrbMol chose. The DFT code's cutoffs are the middle of a smooth edge, and its single points have its search for lower electronic states. The slab's runs have no spin, and that with the adsorbate was tested for a magnetic state."}, "known_errors": {"beyond DFT": "This sort of face and adsorbate is unchecked against measurements. Against 13 measured energies of small molecules on bare TiO₂, RPA+rSE erred by 0.23 eV (29%) on average, nearly all by binding too strongly, which missed our marks; RPA erred by 0.06 eV (8%) on average, which met our marks; r²SCAN+rVV10 erred by 0.14 eV (18%) in the same cases. rSE can overshoot in bonds to a metal with an empty d shell. In 76 adsorptions on covalent faces, mostly weak ones (with a median of 0.4 eV), correcting a cluster to CCSD(T) moved RPA+rSE by 0.03 eV (6%) on average, and the RPA alone lay 0.09 eV (17%) from the result. In tests of convergence alone, a finer mesh or a higher response cutoff moved the RPA by 0.01 eV (1%) on average.", "the functionals": "Against 25 measured energies of small molecules on bare MgO, TiO₂ and ZnO, r²SCAN+rVV10 passed our check. It missed them by 0.12 eV on average (20% of their mean), always binding too strongly, and changes between like cases by 0.08 eV (23%). The other methods' errors in the energies were 9% in rev-vdW-DF2, 17% in RPBE-D3, 24% in HSE06-D3 and 19% in ωB97M-V. In 76 adsorptions of molecules on silicon and, less often, its oxide and nitride, mostly weak ones, the mean differences from our values corrected to CCSD(T) were 8% (0.05 eV) for r²SCAN+rVV10, 10% for rev-vdW-DF2, 12% for ωB97M-V, 15% for RPBE-D3 and 17% for HSE06-D3. In 70 random cases, two searches that were at least as thorough as this one differed by over 0.05 eV in five (by up to 1.2 eV, or about 50%), and in a sixth only one of them found a minimum with the molecule whole. So a lower structure is missed in a few per cent or more. In 25 cases, 1.3 to 2 times the area moved the energy by 0.02 eV on average (1%), and 0.19 at most. In 27 cases on nine crystalline faces, a slab half as thick again moved it by 0.01 eV on average (1%) and 0.08 at most, but on rutile TiO₂(110) the thickness moved it by up to 0.3 eV (12%)."}, "notes": ["The energies here count from a higher, metastable form."], "adsorption_energy_eV": {"RPA+rSE": -1.69, "RPA": -1.56, "r²SCAN+rVV10": -1.66, "rev-vdW-DF2": -1.43, "RPBE-D3": -1.34, "HSE06-D3": -1.73, "ωB97M-V": -1.75}, "agreement": "All the methods agree on the sign.", "parts_of_RPA+rSE_eV": {"without_correlation": -0.44, "RPA_correlation": -1.12, "single_excitations": -0.13}, "structure": {"about": "In Å, from the slab's nearest atom, with z along the outward normal.", "cell_ang": [[10.179, 0.0, 0.0], [0.0, 10.368, 0.0], [0.0, 0.0, 31.0]], "adsorbate": ["N 0.53 2.77 1.19", "C 1.60 3.17 2.07", "C 2.49 2.20 2.54", "C 3.61 2.59 3.25", "C 3.85 3.94 3.51", "C 2.95 4.89 3.06", "C 1.82 4.51 2.34", "H 0.44 1.76 1.16", "H -0.36 3.19 1.44", "H 2.32 1.16 2.31", "H 4.31 1.84 3.60", "H 4.73 4.24 4.06", "H 3.12 5.94 3.26", "H 1.12 5.25 1.97"], "nearest_atoms_of_the_slab": ["O 0.00 0.00 0.00", "O -0.07 5.22 -0.03", "Hf 1.18 3.82 -0.84", "O -2.35 2.61 -0.30", "O 2.85 2.60 -0.44", "Hf -1.18 1.25 -1.16", "O 0.41 2.33 -2.04", "O 2.69 7.79 -0.27", "O 5.06 5.15 -0.02", "Hf 1.19 -1.31 -0.92", "O 5.08 -0.10 -0.03", "O 2.42 5.16 -1.63", "Hf 3.97 1.18 -1.20"]}, "run_times": ["the RPA on PBEsol's orbitals, in the DFT code, 3 runs (14 to 110 atoms): 38 to 69 s each on one H200."]}